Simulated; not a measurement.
{"formula": "YAgTeSe", "space_group": "P2_1", "property": "piezoelectric response", "method": {"name": "r²SCAN+rVV10, from the Berry phases and stresses of strained cells, the Born charges and the vibrations at Γ, at 0 K, with the response to a field in r²SCAN", "program": "dft", "known_error": "In our tests of r²SCAN on three crystals like wurtzite, d₃₃ was 2 to 20% from the measured one, and a soft crystal's coefficients, or those whose electrons' and atoms' parts largely cancel, can be much further off."}, "notes": ["The coefficients are the independent ones of one domain, in Voigt's notation, with x along a and y in the plane of a and b. e is for a held strain, and d for a free crystal. Both change sign in the inverted crystal.", "The values leave out spin–orbit coupling.", "The remaining notes are on the crystal's structure and ground state.", "r²SCAN+rVV10 puts Cu's and Ag's filled d levels too high, so such a compound's gap is typically 0.6 to 1.1 eV too narrow, and can close."], "structure": {"cell": {"a": 4.435, "b": 6.944, "c": 6.935, "beta": 91.11}, "sites": [["Ag", "2a", 0.0024, 0, 0.2471], ["Y", "2a", 0.2107, 0.4832, 0.2757], ["Te", "2a", 0.2921, 0.1963, 0.9476], ["Se", "2a", 0.2717, 0.7889, 0.546]], "relaxed_in": "r²SCAN+rVV10", "starting_structure": "a calculated one from the Open Quantum Materials Database"}, "values": {"largest_longitudinal_e_C_per_m2": 0.36, "largest_longitudinal_d_pC_per_N": 5.0, "largest_shear_d_pC_per_N": 13.0, "size_of_hydrostatic_d_pC_per_N": 0.9, "largest_longitudinal_g_mV_m_per_N": 30.3, "largest_thickness_coupling_k2_percent": 0.8, "largest_shear_thickness_coupling_k2_percent": 2.4, "largest_clamped_film_e31f_C_per_m2": 0.52, "largest_harvesting_figure_GPa": 1.8, "e_C_per_m2": {"e14": 0.48, "e16": -0.04, "e21": -0.05, "e22": -0.04, "e23": 0.23, "e25": 0.0, "e34": 0.25, "e36": 0.0}, "d_pC_per_N": {"d14": 12.0, "d16": -1.2, "d21": -2.6, "d22": -1.7, "d23": 5.2, "d25": 0.9, "d34": 6.2, "d36": 0.0}, "elastic_constants_GPa": {"C11": 73.9, "C12": 42.4, "C13": 42.6, "C22": 84.3, "C23": 41.0, "C33": 79.7, "C44": 40.2, "C55": 28.4, "C66": 28.9, "C15": -0.6, "C25": 2.8, "C35": -3.5, "C46": -0.2}}, "ground_state": {"method": "r²SCAN+rVV10", "program": "dft", "energy_above_hull_meV_per_atom": 48, "magnetic_order": "none"}, "notes_on_the_results": {"notes": ["The longitudinal e is largest in size along (x, y, z) = (0.34, 0.57, 0.75), at +0.36 C/m². Of that, +0.15 comes from the electrons with the atoms held, and +0.21 from the atoms' shifts.", "A plate's most nearly longitudinal thickness vibration has a coupling k² of up to 0.8%, with the plate's normal along (x, y, z) = (0.36, 0.51, 0.78). Along it, the static permittivity with the cell held is 18.3, and the stiffness against stretching is 96 GPa. A shear thickness vibration's k² is up to 2.4%, with the normal along (x, y, z) = (0.54, 0.00, 0.84). Its motion is along (x, y, z) = (0.00, 1.00, 0.00), with an e of 0.38 C/m² in size and a stiffness at zero field of 36.7 GPa. The static permittivity along that normal is 18.5.", "In a film that its substrate holds in the plane, the transverse coefficient e₃₁,f, which is the charge on its faces for a stretch in the plane, is up to 0.52 C/m² in size, with the film's normal along (x, y, z) = (0.98, 0.07, 0.19). With that normal, e₃₁,f is +0.52 C/m² for a stretch along (x, y, z) = (−0.18, 0.69, 0.70), against −0.50 for one across that. Of the +0.52, +0.23 comes from the electrons with the atoms held, and +0.29 from the atoms' shifts, to which the vibration at 147 cm⁻¹ (55% Y and 35% Se, by kinetic energy) gives +0.18. The harvesting figure e₃₁,f²/ε is up to 1.8 GPa, with the normal along (x, y, z) = (0.98, 0.08, 0.16), where the film's relative permittivity is 17.0.", "In size, the largest longitudinal d is 5.0 pC/N, along (x, y, z) = (0.29, 0.55, 0.79). The largest voltage coefficient g of a plate with electrodes on its faces, which is d over the free crystal's permittivity, both along its normal, is 30.3 mV m/N, along (x, y, z) = (0.27, 0.55, 0.79). The largest shear coefficient of any cut is 13.0 pC/N in size, with the field along (x, y, z) = (0.96, 0.00, 0.27), and the shear in the plane normal to the field. The hydrostatic coefficient, which is the polarisation that an equal pressure on all sides gives, is 0.9 pC/N in size. For a field along the polar axis, in whichever sense gives the larger result, the least of the three principal strain coefficients is −2.7 pC/N."]}, "run_times": {"this_property": ["r²SCAN+rVV10 finite-difference Γ-point phonons with their ground state (8 atoms, 112 k-points): 2.9 min on 16 vCPUs (Intel Xeon).", "r²SCAN DFPT permittivity and Born charges with their ground state (8 atoms, 112 k-points, further k-points of its own for the field's response): 55 s on 16 vCPUs (AMD EPYC).", "r²SCAN+rVV10 single point with Berry-phase polarisation, 5 runs (8 atoms, 200 k-points): 33 to 58 s each on 4 vCPUs (Intel Xeon), summing to 4.4 min.", "r²SCAN+rVV10 single point with Berry-phase polarisation, 4 runs (8 atoms, 200 k-points): 10 to 27 s each on 16 vCPUs, summing to 78 s.", "Together these used 99 vCPU-minutes."]}}